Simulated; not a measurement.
{"formula": "Sm2(CN2)3", "space_group": "C2/m", "property": "Seebeck coefficient against doping and temperature", "of": {"carriers": "holes"}, "method": {"name": "Boltzmann equation at a constant relaxation time, on HSE06's bands without spin–orbit coupling, as our own script fitted them to its levels and r²SCAN's", "program": "Our DFT code and BoltzTraP2 26.3.1", "known_error": "In our only tests with gaps over 1 eV in r²SCAN, on three oxides and TiCoSb, whose gaps reach 2.2 eV, it fell short of all 14 measured coefficients, typically by a third. Those tests were with spin–orbit coupling."}, "notes": ["BoltzTraP2 interpolated the bands from 533 k-points that symmetry leaves distinct, and misses further points near the edges by about 1 meV.", "Each mass is that of one parabolic band with as many holes and the same conductivity or Seebeck coefficient.", "While one sign of carrier conducts, the coefficient depends on how the relaxation time changes with energy, and not on its length. The second set of values has scattering in proportion to the density of states, which in doped crystals missed measurements by more, nearly always falling short, and sometimes had the wrong sign.", "Doping only moves the Fermi level in the static crystal's bands, which is crude at 10²¹ per cm³. Phonon drag and polarons are left out, and whether the crystal can be so doped or so heated isn't calculated.", "The remaining notes are on the crystal's structure and ground state.", "Sm is calculated as trivalent, with its 4f electrons held in the core, so their moment and levels are left out. Its PAW file is pslibrary's, regenerated with an added f projector that was set by agreement with VASP.", "Sm's empty 4f level may really lie below the conduction band, and narrow the gap.", "The gap in r²SCAN is usually too narrow, unless a real 4f level lies inside it."], "caution": "Some of these results are doubtful; see the notes after them.", "values": {"net_doping_per_cm3": [1e+18, 1e+19, 1e+20, 1e+21], "seebeck_coefficient_microvolt_per_K": {"300 K": [634, 436, 241, 80], "600 K": [719, 520, 324, 142], "900 K": [766, 568, 371, 180]}, "seebeck_coefficient_with_scattering_by_density_of_states_microvolt_per_K": {"300 K": [593, 395, 202, 29], "600 K": [667, 469, 272, 87], "900 K": [718, 519, 322, 134]}, "seebeck_coefficient_by_axis_microvolt_per_K": {"best conducting": {"300 K": [637, 439, 244, 84], "600 K": [718, 520, 323, 137], "900 K": [757, 559, 361, 166]}, "second": {"300 K": [620, 421, 224, 43], "600 K": [696, 498, 301, 127], "900 K": [769, 570, 374, 198]}, "third": {"300 K": [646, 448, 255, 124], "600 K": [793, 595, 401, 234], "900 K": [868, 670, 473, 282]}}, "conductivity_over_relaxation_time_1e18_per_ohm_m_s": {"300 K": [0.015, 0.15, 1.5, 12], "600 K": [0.012, 0.12, 1.1, 9.6], "900 K": [0.0092, 0.092, 0.9, 8.0]}, "conductivity_over_relaxation_time_by_axis_1e18_per_ohm_m_s": {"best conducting": {"300 K": [0.036, 0.36, 3.5, 29], "600 K": [0.028, 0.28, 2.8, 24], "900 K": [0.022, 0.22, 2.2, 19]}, "second": {"300 K": [0.0074, 0.074, 0.71, 4.3], "600 K": [0.0048, 0.048, 0.46, 3.4], "900 K": [0.0036, 0.036, 0.35, 3.0]}, "third": {"300 K": [0.0015, 0.015, 0.15, 1.4], "600 K": [0.0016, 0.016, 0.16, 1.7], "900 K": [0.002, 0.02, 0.2, 2.1]}}, "fermi_level_below_the_valence_band_top_eV": {"300 K": [-0.13, -0.07, -0.01, 0.1], "600 K": [-0.32, -0.2, -0.08, 0.07], "900 K": [-0.53, -0.35, -0.17, 0.03]}, "conductivity_mass_in_electron_masses": {"300 K": [1.9, 1.9, 1.9, 2.4], "600 K": [2.4, 2.4, 2.5, 2.9], "900 K": [3.1, 3.1, 3.1, 3.5]}, "seebeck_mass_in_electron_masses": {"300 K": [3.0, 3.0, 2.9, 2.8], "600 K": [2.9, 2.9, 2.9, 2.8], "900 K": [2.8, 2.8, 2.8, 2.7]}, "highest_power_factor_over_relaxation_time_1e10_W_per_m_K2_s": {"300 K": 9.9, "600 K": 20, "900 K": 26}, "doping_at_that_power_factor_per_cm3": {"300 K": 3e+20, "600 K": 7e+20, "900 K": 1e+21}, "seebeck_coefficient_at_that_power_factor_microvolt_per_K": {"300 K": 164, "600 K": 169, "900 K": 180}, "gap_of_these_bands_eV": 3.57}, "structure": {"cell": {"a": 14.609, "b": 3.891, "c": 5.284, "beta": 96.07}, "sites": [["Sm", "4i", 0.1345, 0, 0.5722], ["C", "2a", 0, 0, 0], ["C", "4i", 0.3281, 0, 0.9048], ["N", "4i", 0.0114, 0, 0.2327], ["N", "4i", 0.3104, 0, 0.67], ["N", "4i", 0.3426, 0, 0.1345]], "relaxed_in": "r²SCAN", "starting_structure": "a calculated one from the Materials Project"}, "ground_state": {"method": "r²SCAN", "program": "our DFT code", "energy_above_hull_meV_per_atom": 0, "magnetic_order_without_4f_moments": "none"}, "notes_on_the_results": {"notes": ["The bands are r²SCAN's, corrected by a fit to HSE06's own levels at 61 k-points. Near the edges the fit misses a point that is left out of it by about 1 meV, on average.", "The bands have a gap of 3.57 eV, against a gap of 2.80 eV in r²SCAN. The 4f electrons of Sm are held in the core. That leaves out their moments, which would scatter the carriers, and their levels, which may lie in the gap and trap them.", "Within 0.3 eV of their top, the valence bands have maxima at the zone-boundary point k = (1, 0, 0) (one valley) and at the zone-boundary point k = (0, 0, 0.5) (one valley, 0.27 eV lower). Here k is in the reciprocal axes of the conventional cell. Valleys with a barrier of under 15 meV between them count as one.", "These bands leave out spin–orbit coupling, which our DFT code can't give with the PAW files that we made to hold 4f in the core. It would change the coefficient wherever it splits or moves a band's edge. In VASP's r²SCAN, the bands have a gap of 2.79 eV with it, and a gap of 2.80 eV without.", "The values without an axis are for grains of all orientations side by side. In so low a symmetry the axes are the conductivity's principal ones, which are found anew at each doping and temperature. It can conduct under 5% as well along the third as it does at best, so the coefficient there is of little use.", "The highest power factor is sought among the dopings of 10¹⁷ to 10²¹ per cm³ that give the coefficient the carriers' own sign, and leave the Fermi level within 0.5 eV of the gap. At 900 K it is still rising at one of those limits.", "The remaining notes are on the crystal's structure and ground state.", "Learned potentials relaxed some other structures of this formula and put them higher, and DFT didn't calculate them, so one may still be lower."]}, "run_times": {"this_property": ["Our DFT code, r²SCAN single point with band energies, 3 runs (11 atoms, 72 k-points): from 7 s (bands at 5 k-points) to 13 s (bands at 86 k-points) on 4 vCPUs (AMD EPYC), summing to 30 s.", "Our DFT code, r²SCAN single point with band energies, 2 runs (11 atoms, 72 k-points): 7 s (bands at 260 k-points) and 11 s (bands at 222 k-points) on 16 vCPUs (AMD EPYC).", "Gaussian-process model of a hybrid's correction to the bands, 3 runs: 1 to 2 s each on 4 vCPUs (AMD EPYC), summing to 4 s.", "Our DFT code, HSE06 single point with band energies, 2 runs (11 atoms, 36 k-points, light settings): 1.8 min (bands at 20 k-points) and 2.2 min (bands at 28 k-points) on 16 vCPUs (AMD EPYC).", "BoltzTraP2, band interpolation and Boltzmann transport (11 atoms, 6 bands, 533 irreducible k-points): 7 s on 4 vCPUs (AMD EPYC).", "BoltzTraP2, band interpolation and search for valleys (11 atoms, 6 bands, 533 irreducible k-points): 5 s on 4 vCPUs (AMD EPYC).", "Together these used 71 vCPU-minutes."]}}